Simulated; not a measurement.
{"formula": "Hf2Ni2InBi", "space_group": "I-42d", "property": "lattice thermal conductivity", "of": {"temperature_K": 300}, "method": {"name": "the phonons' Boltzmann equation with three-phonon, four-phonon and isotope scattering, and wave-like tunnelling between branches, on forces from r²SCAN", "program": "The DFT code, phono3py 4.13 and FourPhonon 1.3, with our own scripts for the force constants", "known_error": "In our test of r²SCAN near 300 K on 44 crystals that are bonded in three dimensions, it lay typically 13% above single crystals' measured values and 50% above polycrystals', and one in ten was off by a factor of 2."}, "notes": ["The conductivity is a mean over directions, for the perfect lattice as it is at 0 K, whether or not that survives to this temperature.", "The force constants were fitted to the forces in 118 randomly displaced supercells, with Born charges found by perturbation theory with r²SCAN.", "The strongest bonds set the cubic forces' share, which says little of a loosely held atom.", "The carriers' medians are weighted by the heat that each mode carries, and that of the free path needn't be the product of the other two. These medians follow whichever modes still carry the heat, so more scattering can raise them.", "Branches are counted from the lowest at each wavevector.", "The phonons' mesh has 810 wavevectors, and a listed mode's share of the heat is that of all its equivalent wavevectors together. The modes nearest Γ also stand for the longer waves that the mesh misses, so their shares, and those of the lowest frequencies, depend on the mesh.", "Tunnelling between branches is in the conductivity, and is left out of the shares of the heat and of the medians.", "The crystal is taken as perfectly ordered, and any mixing of its elements on one kind of site, as in a solid solution, would usually lower the conductivity, and greatly if their masses differ widely.", "Wavevectors q are in the reciprocal axes of the conventional cell.", "The vibrations are calculated without spin–orbit coupling, which can shift them with such heavy atoms.", "The remaining notes are on the crystal's structure and ground state.", "Without spin–orbit coupling, the gap in r²SCAN of a compound of Pb, Bi or Po can be far wider than the real one, as it is in PbTe and Bi₂Te₃."], "values": {"conductivity_W_per_m_K": 13, "conductivity_by_axis_W_per_m_K": {"a": 13, "b": 13, "c": 12}, "isotopically_pure_conductivity_W_per_m_K": 13, "conductivity_in_100_nm_grains_W_per_m_K": 7.0, "conductivity_by_axis_within_one_100_nm_grain_W_per_m_K": {"a": 7.3, "b": 7.3, "c": 6.3}, "frequency_below_which_heat_is_carried_in_100_nm_grains_cm-1": {"50%": 77, "90%": 124}, "percent_of_heat_by_the_lowest_three_branches_in_100_nm_grains": 52, "lattice_thermal_diffusivity_mm2_per_s": 6.2, "isochoric_heat_capacity_MJ_per_m3_K": 2.04, "heat_carriers": {"median_free_path_nm": 75, "median_speed_km_per_s": 2.3, "median_lifetime_ps": 26, "percent_of_heat_capacity_that_carries_half_the_heat": 1.6}, "frequency_below_which_heat_is_carried_cm-1": {"50%": 56, "90%": 109}, "percent_of_heat_by_frequency_cm-1": {"0 to 40": 32, "40 to 60": 23, "60 to 80": 14, "80 to 100": 15, "100 to 120": 9, "120 to 140": 3, "over 140": 3}, "percent_of_heat_by_branch": {"1": 22, "2": 21, "3": 26, "4": 2, "5": 2, "6": 4, "7 to 36": 24}, "modes_that_carry_the_most_heat": [{"branch": 3, "at": "q = (1/9, 0, 1/5)", "equivalent_wavevectors": 8, "frequency_cm-1": 35, "speed_km_per_s": 4.3, "lifetime_ps": 120, "percent_of_heat": 5.0}, {"branch": 3, "at": "q = (1/9, 0, 0)", "equivalent_wavevectors": 4, "frequency_cm-1": 28, "speed_km_per_s": 4.5, "lifetime_ps": 130, "percent_of_heat": 3.5}, {"branch": 3, "at": "q = (1/9, 1/9, 1/5)", "equivalent_wavevectors": 8, "frequency_cm-1": 44, "speed_km_per_s": 4.2, "lifetime_ps": 91, "percent_of_heat": 3.2}, {"branch": 3, "at": "q = (1/9, 1/9, 0)", "equivalent_wavevectors": 4, "frequency_cm-1": 37, "speed_km_per_s": 4.3, "lifetime_ps": 110, "percent_of_heat": 2.2}, {"branch": 3, "at": "q = (0, 0, 1/5)", "equivalent_wavevectors": 2, "frequency_cm-1": 24, "speed_km_per_s": 4.5, "lifetime_ps": 140, "percent_of_heat": 1.6}, {"branch": 3, "at": "q = (2/9, 1/9, 1/5)", "equivalent_wavevectors": 16, "frequency_cm-1": 63, "speed_km_per_s": 4.0, "lifetime_ps": 25, "percent_of_heat": 1.4}, {"branch": 1, "at": "q = (2/9, 1/9, 1/5)", "equivalent_wavevectors": 16, "frequency_cm-1": 36, "speed_km_per_s": 2.3, "lifetime_ps": 65, "percent_of_heat": 1.2}, {"branch": 2, "at": "q = (1/9, 0, 1/5)", "equivalent_wavevectors": 8, "frequency_cm-1": 22, "speed_km_per_s": 2.7, "lifetime_ps": 75, "percent_of_heat": 1.2}], "heat_capacity_weighted_anharmonic_linewidth_percent_of_frequency": 0.67, "cubic_forces_at_classical_thermal_displacements_percent_of_harmonic": 13, "four_phonon_percent_of_heat_carrying_phonons_scattering": 4, "tunnelling_percent_of_conductivity": 3}, "structure": {"cell": {"a": 6.136, "c": 12.3}, "sites": [["Hf", "8c", 0, 0, 0.2438], ["Ni", "8d", 0.2511, 0.25, 0.125], ["In", "4a", 0, 0, 0], ["Bi", "4b", 0, 0, 0.5]], "relaxed_in": "r²SCAN", "starting_structure": "a calculated one from the Open Quantum Materials Database"}, "ground_state": {"method": "r²SCAN", "program": "dft", "energy_above_hull_meV_per_atom": 0, "magnetic_order": "none"}, "notes_on_the_results": {"notes": ["The conductivity would be 4% higher without four-phonon scattering, and 1% lower in the relaxation-time approximation.", "Our own correction for the longest sound waves, which phono3py's mesh samples poorly, gives 9% of the conductivity.", "The grains' walls are taken to scatter every phonon. The conductivity in grains includes 0.33 W/(m K) of tunnelling, which was calculated again with the walls' scattering added to the modes' widths. The values by axis within one grain include tunnelling.", "By the fitted force constants, the lowest optical mode at Γ is 75 cm⁻¹, moving the atoms mostly along c, with 54% of its kinetic energy on Hf, 35% on Bi and 11% on In; and the lowest mode of the waves that double the cell, at the zone-boundary point q = (0, 0, 1), is 58 cm⁻¹, moving the atoms mostly perpendicular to c, with 43% of its kinetic energy on Hf, 36% on Bi, 11% on In and 10% on Ni. A mode can be low because its atoms are heavy, so these shares needn't show which atom is held most loosely.", "A separate calculation of its harmonic spectrum, by frozen waves, found no imaginary mode at its own wavevectors."]}, "run_times": {"this_property": ["Drawing of randomly displaced supercells: 1 s on 4 vCPUs (Intel Xeon).", "r²SCAN single point, 122 runs: from 24 s (36 atoms, 32 k-points) to 4.8 min (60 atoms, 60 k-points) on 16 vCPUs, summing to 3.7 h.", "r²SCAN DFPT permittivity and Born charges with their ground state (12 atoms, 200 k-points, further k-points of its own for the field's response): 2.5 min on 16 vCPUs (Intel Xeon).", "phono3py and FourPhonon, phonon Boltzmann transport with three-phonon scattering and randomly sampled four-phonon processes, after a fit of force constants to given forces (12 atoms, 810 three-phonon q-points): 4.0 min on 16 vCPUs (AMD EPYC).", "Together these used 60 vCPU-hours."]}}